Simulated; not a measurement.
{"formula": "La3SbO3", "space_group": "C2/m", "property": "point defect", "of": {"defect": "Mg on La's site", "site": ["La", "4i", 0.1279, 0, 0.8989]}, "method": {"name": "DD-RSH-CAM supercell at one k-point, with the atoms held where r²SCAN left them after a search in PBEsol, and corrected for its size", "program": "VASP 6.6.1, with our DFT code for the band gap and the permittivities, and pydefect 0.10.1 for the correction", "known_error": "Four deep acceptors' levels were 0.4 to 1.2 eV deeper than measured."}, "notes": ["Only the nearest neighbours are listed, so longer bonds may be left out.", "In our tests on nine oxides of Zn, Cd or main-group metals, DD-RSH-CAM's gap was always wider than the measured one, by 0.7 eV on average. So this gap may be too wide, and levels may lie nearer one edge or both than is given."], "caution": "Some of these results are doubtful; see the notes after them.", "structure": {"cell": {"a": 13.893, "b": 4.123, "c": 12.379, "beta": 118.66}, "sites": [["La", "4i", 0.1192, 0, 0.4442], ["La", "4i", 0.1279, 0, 0.8989], ["La", "4i", 0.3462, 0, 0.7933], ["Sb", "4i", 0.377, 0, 0.317], ["O", "4i", 0.064, 0, 0.2024], ["O", "4i", 0.3104, 0, 0.589], ["O", "4i", 0.3392, 0, 0.9883]], "relaxed_in": "r²SCAN", "starting_structure": "a measured one from the Crystallography Open Database"}, "values": {"host_band_gap_eV": 1.42, "stable_charges": [0, -1], "further_charges_may_be_stable": true, "transition_levels": [{"charges": "0/-1", "above_valence_band_eV": null, "below_conduction_band_eV": null}]}, "ground_state": {"method": "r²SCAN", "program": "our DFT code", "energy_above_hull_meV_per_atom": 0, "magnetic_order": "none"}, "notes_on_the_results": {"notes": ["Charges from +1 to −1 were calculated, in a supercell of 70 atoms whose images lie 12.4 Å apart. There, at one mean-value k-point, away from Γ, VASP relaxed eleven defect structures with PBEsol, and then, with r²SCAN, the best at each charge that the defect held. A relaxation stops, often at its first step in the second functional, once it is predicted to gain under 4 meV more in the first or 8 meV in the second, and that gain is counted. One that runs out of steps may have up to 50 meV left. The size correction (after Kumagai and Oba) uses a static permittivity of 23 to 31 by axis. Of three sites it is on the one that is lowest at a charge of −1, by 0.28 and 0.62 eV in PBEsol. Its other charges were started only there, and on another site its levels may differ.", "VASP then ran DD-RSH-CAM on two of the defect's structures and on the perfect cell, with the atoms held. Those are the states that were stable in r²SCAN or might become so, and the hybrid hasn't tested any other charge. The valence-band top is the perfect cell's highest level, moved by r²SCAN's step from its k-point to the true top, and the gap of 1.4 eV is DD-RSH-CAM's by our DFT code. These values leave out spin–orbit coupling, which narrows the ground state's gap by 0.03 eV. DD-RSH-CAM's share of exact exchange falls from 100% at short range to 12% at long range, which is the inverse of the crystal's electronic permittivity, and is half way between at 0.4 Å.", "As the Fermi level rises through the gap, the defect's charge goes from 0 to −1. (0/−1) isn't settled: at a charge of 0, not every starting structure settled in the search for a distortion that traps its hole. It isn't known whether the defect can turn positive.", "Counting from the valence-band top, the study from r²SCAN's energies, in HSE06's gap of 1.3 eV, has (0/−1) not settled.", "At a charge of −1, it has 2 O at 1.98 to 2.07 Å and 2 Sb at 2.87 to 3.15 Å, where La had 4 O at 2.34 to 2.59 Å and 2 Sb at 3.35 Å (of which 2 O are now 3.40 to 3.92 Å away), and lies 0.7 Å off the site, and one O atom has moved 0.9 Å away from the defect's site.", "In DD-RSH-CAM some of the charge is in a band at a charge of 0, so that state is left out.", "Much of the conduction-band bottom lies on La, whose 4f levels r²SCAN misplaces, so the defect's levels are less sure than usual.", "These further numbers aren't settled. A state at a charge of 0 isn't counted, since some of the charge is in a band. If it is counted, then by DD-RSH-CAM's own states, at 0 and −1, (0/−1) lies 0.30 eV above the valence-band top. The energy of so spread a hole depends on the cell. At its one k-point, the perfect crystal's highest filled level lies 0.03 eV below the valence-band top, and the hole gains up to 0.20 eV by exchange with itself.", "The remaining notes are on the crystal's structure and ground state.", "At its size, the gap in r²SCAN is typically 20 to 40% too narrow, by our tests, and can be under half the real one."]}, "run_times": {"this_property": ["Our DFT code, r²SCAN DFPT permittivity and Born charges with their ground state (14 atoms, 80 k-points, 405-point k-mesh for the density and further k-points of its own for the field's response): 2.8 min on 16 vCPUs (AMD EPYC).", "Our DFT code, RPA@r²SCAN dielectric matrix at one q-point with its ground state (14 atoms, 3 k-points, 1,298 empty bands, 150 eV screening cutoff): 30 s on 16 vCPUs (AMD EPYC).", "Our DFT code, DD-RSH-CAM single point (14 atoms, 54 k-points): 3.9 min on 16 vCPUs (AMD EPYC).", "Our DFT code, DD-RSH-CAM's screened stand-in single point with band energies (14 atoms, 54 k-points, bands at 4 k-points): 5.1 min on 16 vCPUs (AMD EPYC).", "Our DFT code, HSE06 single point with band energies (14 atoms, 54 k-points, bands at 4 k-points): 6.5 min on 16 vCPUs (AMD EPYC).", "Our DFT code, r²SCAN single point with band energies (14 atoms, 100 k-points, bands at 4 k-points): 23 s on 4 vCPUs (AMD EPYC).", "Our DFT code, r²SCAN DFPT Γ-point phonons, permittivity and Born charges with their ground state (14 atoms, 80 k-points, 405-point k-mesh for the density and further k-points of its own for the field's response): 3.0 min on 16 vCPUs (AMD EPYC).", "pydefect, finite-size charge corrections, 10 runs: 2 to 4 s each on 4 vCPUs, summing to 24 s.", "Its runs, timed or not, include those on the perfect crystal, and the semilocal search for the defect's structures."]}}